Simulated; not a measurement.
{"formula": "NiMnO2F2", "space_group": "P2/c", "property": "band gap", "method": {"name": "HSE06, without phonons or spin–orbit coupling", "program": "dft", "known_error": "In our tests on 44 magnetic insulators of 3d metals, HSE06 missed the measured gap, mostly an edge of absorption, by 0.7 eV on average, and was usually too wide."}, "notes": ["Whether the gap is direct is judged in the zone of the magnetic cell, which is twice as large as the crystal's primitive cell and folds its bands.", "Excitations within a partly filled d shell can absorb light far below this gap.", "The remaining notes are on the crystal's structure and ground state.", "r²SCAN+U can choose the wrong magnetic order, or give one to a crystal that really has none."], "values": {"band_gap_eV": 3.43, "gap_type": "indirect", "least_direct_gap_eV": 3.57, "sizes_of_the_largest_moments_within_atomic_spheres_μB": {"Mn": 2.55, "Ni": 1.73}}, "structure": {"cell": {"a": 4.48, "b": 5.483, "c": 4.939, "beta": 89.86}, "sites": [["Ni", "2e", 0, 0.1668, 0.25], ["Mn", "2f", 0.5, 0.6163, 0.25], ["O", "4g", 0.2779, 0.3928, 0.4291], ["F", "4g", 0.2432, 0.1228, 0.9018]], "relaxed_in": "r²SCAN+U (U = 2.4 eV on Ni and 1.7 eV on Mn)", "starting_structure": "a calculated one, made by putting other elements into a structure from the Materials Project or the Crystallography Open Database and relaxing it with the learned potential PET-OMat"}, "ground_state": {"method": "r²SCAN+U", "program": "dft", "energy_above_hull_meV_per_atom": 42, "band_gap_eV": 2.26, "magnetic_order": "antiferromagnetic"}, "run_times": {"this_property": ["HSE06 single point with band energies (24 atoms, 30 k-points, bands at 9 k-points, spin-polarised): 65 s on 16 vCPUs (AMD EPYC)."]}}